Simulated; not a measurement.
{"material": "amorphous SiO₂/largely crystalline HfO₂ with an oxide layer of 75% Nb and 25% Li", "family": "dipole layers between amorphous silica and largely crystalline hafnia", "design": {"dopant": "Li", "codopant": "Nb", "share": 75}, "added_cations_1e14_per_cm2": {"Li": 1.81, "Nb": 5.44}, "method": "Learned potentials made this structure. NEP89 quenched the two films, and PET-MAD relaxed them, and then, with every mass set to 25 u, melted the middle of the stack at 5000 K, held it at 3200 K for 4.5 ps, cooled it to 1400 K in 9 ps and then to 100 K, and relaxed it. r²SCAN at 500 eV (PAW, Γ point, dipole correction) then relaxed it for up to 12 steps, towards 0.12 eV/Å. Atoms tagged 0 stayed where the potentials put them, and those tagged 2 moved as one body. The undoped stacks' and crystalline oxides' values were calculated beforehand in the DFT code, with the same PAW files. A threshold shift is the vacuum step of a blank, which is the same stack with a layer of HfO₂, less this stack's.", "check_against_measurements": "This method missed its check: for six elements, differences between mean shifts were 0.32 V off, where 0.25 was allowed and predicting no change gives 0.44. That supports a large change's direction, and not its size. The other quantities are unchecked. No measured shift was compared for Li. No measured shift was compared for Nb.", "limits": "There is no silicon channel, gate metal or fixed charge, and the layer was put at the interface by hand. The potentials have no explicit long-range electrostatics. PET-MAD's energies favour large dipoles more than r²SCAN's do, so it probably exaggerates differences between layers. The slab's free faces can set its gap. The melt's height is fixed by an assumed volume for each oxide, which the added thickness mostly repeats.", "note": "This is one small glass. Its step scatters from glass to glass by 0.6 to 1.2 V, depending on the layer, so only the mean of many is a prediction. A state's shares are as the DFT code divides it among the atoms, and another division would give other shares.", "zero_of_the_shifts": "The blank only adds HfO₂ to HfO₂, which should shift nothing, yet its vacuum step lies 0.26 ± 0.05 V from that of the stack with no layer, for an unknown cause. So the zero of these shifts is unsure by about that much, and those from the blank were mostly more negative than the measured ones.", "threshold_shift_of_all_cells_V": {"mean": -0.38, "standard_error": 0.066, "cells": 128, "mean_from_the_stack_with_no_layer": -0.116}, "r2SCAN": {"vacuum_step_hafnia_less_silica_eV": -1.289, "slab_gap_eV": 3.219, "highest_filled_state_shares": {"O": 0.96, "Si": 0.0, "Hf": 0.04, "Li": 0.0, "Nb": 0.0}, "lowest_empty_state_shares": {"O": 0.3, "Si": 0.0, "Hf": 0.04, "Li": 0.0, "Nb": 0.65}, "threshold_shift_V": -0.371, "largest_force_left_eV_per_angstrom": 0.398, "dopants": {"Li": {"effective_coordination_number": 3.35, "oxygen_bond_angstrom": 2.007, "share_of_its_oxygens_on_Si": 0.38, "share_of_its_oxygens_on_Hf": 0.5}, "Nb": {"effective_coordination_number": 4.49, "oxygen_bond_angstrom": 1.896, "share_of_its_oxygens_on_Si": 0.24, "share_of_its_oxygens_on_Hf": 0.64}}, "Si_O_Si_bridges": 44, "oxygens_on_one_Si": 9, "O_O_bonds": 0}, "structure_from_the_learned_potentials": {"cell_angstrom": [10.5, 10.5, 29.0], "elements": "O O O O O O Si O O O O Si O Si O O O O O O Si Si O O O Si O O Si Si O O Si O O O Si Si O O O Si O Si O Si O O O O O Si Si Si O O Si Si O Si O Si O Si O O O Si O O O Si O Hf Hf O O Hf O Hf Hf O O Hf O O Hf O O O O O Hf Hf Hf O O O O O O Hf O Hf O O O Hf O Hf O Hf Hf Hf O O Hf O O O O O O Hf O O O O O O O O Hf O O O Hf Hf O O Hf Hf O O O Li Nb Nb O O Nb Li O Nb O Nb O O Nb O O O O O O O O O", "tags": "011100101001001010101011100101000010110010110100011001110010010011011101122211221122222221111111222122221222111221111121211112221121122121222111111111111111111111111111", "positions_angstrom": [[5.513, 0.102, 5.422], [9.347, 0.833, 9.657], [0.055, 4.702, 11.273], [6.536, 7.043, 10.192], [1.048, 9.253, 6.185], [4.401, 6.578, 8.31], [4.338, 3.666, 9.52], [0.268, 1.223, 5.38], [7.27, 2.413, 11.302], [9.171, 1.807, 7.366], [7.974, 6.078, 5.252], [7.396, 3.566, 12.447], [6.774, 4.021, 6.231], [9.333, 6.546, 7.994], [8.719, 9.821, 11.867], [2.059, 8.61, 8.499], [10.477, 9.094, 9.987], [5.366, 3.629, 8.312], [9.381, 6.468, 9.597], [2.837, 3.448, 8.872], [5.242, 7.554, 9.295], [8.251, 4.642, 6.031], [4.342, 4.98, 10.435], [10.184, 7.152, 12.111], [1.894, 8.518, 16.433], [6.03, 10.327, 8.436], [4.247, 4.987, 6.268], [6.338, 0.305, 9.931], [10.263, 1.562, 8.519], [1.458, 8.408, 9.975], [8.074, 7.434, 7.439], [4.642, 2.486, 6.013], [9.298, 1.867, 5.746], [9.106, 3.44, 5.309], [0.457, 0.589, 11.734], [2.879, 0.58, 5.92], [5.97, 1.487, 10.985], [2.272, 4.291, 12.766], [4.71, 0.629, 7.895], [7.489, 8.835, 5.325], [0.407, 9.337, 14.103], [4.408, 0.924, 6.305], [1.36, 6.822, 10.198], [2.052, 0.268, 11.524], [7.22, 0.104, 7.382], [3.959, 6.213, 11.41], [5.75, 8.758, 8.198], [9.016, 5.047, 7.42], [2.831, 7.26, 6.364], [2.39, 1.16, 10.203], [2.253, 9.218, 11.12], [1.318, 0.357, 6.301], [1.547, 7.996, 7.091], [1.927, 2.705, 10.005], [2.661, 5.823, 12.294], [2.184, 3.295, 11.491], [7.268, 7.373, 6.006], [4.265, 6.544, 6.688], [2.942, 0.515, 12.824], [5.257, 3.793, 6.7], [1.049, 0.831, 7.838], [6.744, 6.441, 11.714], [5.643, 7.14, 6.046], [7.098, 10.354, 5.77], [4.792, 2.44, 10.46], [4.119, 7.593, 10.527], [0.276, 7.023, 7.374], [9.817, 10.318, 10.824], [5.25, 6.283, 12.44], [0.4, 2.777, 9.41], [8.124, 0.929, 5.108], [10.467, 6.19, 10.831], [9.143, 4.822, 20.21], [0.393, 1.885, 23.461], [0.394, 7.14, 23.459], [5.646, 3.038, 23.883], [7.503, 7.345, 18.204], [3.818, 6.26, 19.793], [9.147, 8.29, 23.884], [9.144, 9.725, 22.355], [0.767, 10.28, 15.723], [9.376, 10.04, 20.186], [2.138, 8.288, 23.885], [7.393, 7.142, 23.464], [7.393, 0.636, 21.875], [3.893, 0.636, 21.872], [2.144, 4.474, 22.362], [5.644, 8.289, 23.892], [9.144, 5.848, 23.833], [4.082, 5.108, 18.152], [2.411, 2.985, 17.168], [10.399, 2.47, 18.775], [6.757, 7.743, 14.743], [1.947, 8.708, 18.489], [3.891, 0.717, 19.784], [9.018, 7.356, 20.157], [7.397, 3.362, 22.068], [3.894, 5.887, 21.877], [0.397, 5.879, 21.88], [7.382, 9.841, 18.103], [0.395, 3.353, 22.07], [3.893, 7.138, 23.464], [5.641, 0.598, 23.829], [2.142, 9.723, 22.354], [2.079, 7.271, 19.983], [0.393, 8.603, 22.061], [2.146, 5.846, 23.834], [5.645, 4.478, 22.358], [3.598, 8.751, 14.406], [3.774, 1.55, 16.642], [5.503, 0.845, 12.363], [5.643, 9.726, 22.36], [9.147, 4.476, 22.361], [7.483, 5.994, 19.764], [6.321, 5.805, 15.078], [2.405, 0.743, 15.525], [0.411, 0.793, 19.744], [5.3, 9.837, 20.047], [2.142, 3.035, 23.89], [3.61, 3.882, 13.645], [3.894, 3.361, 22.073], [5.957, 9.19, 13.675], [0.355, 10.202, 17.938], [5.874, 8.622, 18.408], [10.195, 1.442, 15.266], [9.142, 0.595, 23.828], [3.894, 8.61, 22.075], [0.393, 0.629, 21.876], [2.186, 1.994, 19.818], [7.214, 4.54, 18.156], [7.392, 5.888, 21.88], [0.204, 7.687, 18.332], [9.372, 8.493, 13.199], [9.144, 3.037, 23.888], [5.642, 5.847, 23.832], [5.028, 0.894, 15.22], [7.394, 1.892, 23.457], [8.984, 8.797, 18.661], [7.393, 8.61, 22.073], [2.142, 0.593, 23.826], [3.892, 1.888, 23.458], [0.226, 6.226, 19.814], [2.102, 9.989, 20.14], [7.559, 7.293, 12.815], [5.469, 8.279, 16.334], [9.724, 3.191, 10.99], [1.507, 3.509, 18.68], [10.054, 3.165, 14.578], [8.843, 3.221, 13.098], [6.269, 3.549, 13.596], [5.047, 4.502, 14.737], [9.197, 4.015, 17.824], [9.374, 4.071, 15.903], [4.571, 10.425, 13.724], [4.882, 2.112, 18.605], [3.607, 7.749, 15.929], [5.593, 4.554, 20.176], [5.645, 7.128, 19.878], [5.482, 3.92, 18.338], [3.761, 7.764, 18.123], [0.453, 4.999, 18.212], [3.488, 10.478, 17.927], [3.704, 6.013, 15.37], [7.4, 4.961, 11.626], [1.089, 4.043, 13.852], [5.048, 3.413, 16.307], [8.536, 8.326, 15.071], [2.178, 4.695, 20.161]]}, "structure_after_r2SCAN": {"cell_angstrom": [10.5, 10.5, 29.0], "elements": "O O O O O O Si O O O O Si O Si O O O O O O Si Si O O O Si O O Si Si O O Si O O O Si Si O O O Si O Si O Si O O O O O Si Si Si O O Si Si O Si O Si O Si O O O Si O O O Si O Hf Hf O O Hf O Hf Hf O O Hf O O Hf O O O O O Hf Hf Hf O O O O O O Hf O Hf O O O Hf O Hf O Hf Hf Hf O O Hf O O O O O O Hf O O O O O O O O Hf O O O Hf Hf O O Hf Hf O O O Li Nb Nb O O Nb Li O Nb O Nb O O Nb O O O O O O O O O", "tags": "011100101001001010101011100101000010110010110100011001110010010011011101122211221122222221111111222122221222111221111121211112221121122121222111111111111111111111111111", "positions_angstrom": [[5.513, 0.102, 5.422], [9.338, 0.892, 9.67], [0.275, 4.858, 11.455], [6.451, 7.239, 10.342], [1.048, 9.253, 6.185], [4.401, 6.578, 8.31], [4.326, 3.643, 9.52], [0.268, 1.223, 5.38], [7.154, 2.636, 11.118], [9.171, 1.807, 7.366], [7.974, 6.078, 5.252], [7.224, 3.725, 12.33], [6.774, 4.021, 6.231], [9.333, 6.546, 7.994], [8.611, 9.915, 11.831], [2.059, 8.61, 8.499], [10.43, 9.162, 9.989], [5.366, 3.629, 8.312], [9.356, 6.344, 9.602], [2.837, 3.448, 8.872], [5.198, 7.593, 9.311], [8.251, 4.642, 6.031], [4.32, 4.967, 10.431], [9.875, 7.214, 12.091], [1.466, 8.712, 16.123], [6.03, 10.327, 8.436], [4.247, 4.987, 6.268], [6.349, 0.331, 9.917], [10.263, 1.562, 8.519], [1.418, 8.504, 9.965], [8.074, 7.434, 7.439], [4.642, 2.486, 6.013], [9.298, 1.867, 5.746], [9.106, 3.44, 5.309], [0.441, 0.649, 11.732], [2.879, 0.58, 5.92], [5.972, 1.532, 10.939], [1.803, 4.453, 12.523], [4.71, 0.629, 7.895], [7.489, 8.835, 5.325], [0.2, 9.443, 13.794], [4.408, 0.924, 6.305], [1.245, 6.935, 10.202], [2.034, 0.336, 11.485], [7.22, 0.104, 7.382], [3.832, 6.217, 11.345], [5.75, 8.758, 8.198], [9.016, 5.047, 7.42], [2.831, 7.26, 6.364], [2.301, 1.139, 10.091], [2.226, 9.276, 11.117], [1.318, 0.357, 6.301], [1.547, 7.996, 7.091], [1.889, 2.695, 9.946], [2.472, 5.936, 12.134], [2.068, 3.241, 11.442], [7.268, 7.373, 6.006], [4.265, 6.544, 6.688], [3.053, 0.663, 12.659], [5.257, 3.793, 6.7], [1.049, 0.831, 7.838], [6.585, 6.578, 11.857], [5.643, 7.14, 6.046], [7.098, 10.354, 5.77], [4.694, 2.377, 10.448], [4.018, 7.599, 10.481], [0.276, 7.023, 7.374], [9.782, 10.384, 10.851], [5.058, 6.278, 12.464], [0.364, 2.846, 9.351], [8.124, 0.929, 5.108], [10.403, 6.314, 10.874], [8.528, 5.073, 19.867], [-0.237, 2.132, 23.111], [-0.236, 7.386, 23.11], [5.016, 3.285, 23.533], [6.919, 7.558, 17.65], [3.27, 6.482, 19.454], [8.518, 8.536, 23.534], [8.515, 9.972, 22.006], [0.316, 10.414, 15.434], [8.788, 10.224, 19.783], [1.509, 8.534, 23.536], [6.763, 7.388, 23.114], [6.763, 0.882, 21.525], [3.263, 0.882, 21.523], [1.514, 4.721, 22.013], [5.014, 8.536, 23.542], [8.514, 6.094, 23.483], [3.487, 5.346, 17.801], [1.83, 3.207, 16.872], [9.795, 2.689, 18.476], [6.662, 7.852, 15.18], [1.418, 8.909, 18.191], [3.266, 0.998, 19.463], [8.387, 7.604, 19.679], [6.767, 3.608, 21.718], [3.264, 6.134, 21.528], [-0.233, 6.125, 21.53], [6.801, 10.086, 17.78], [-0.235, 3.599, 21.72], [3.263, 7.384, 23.114], [5.011, 0.844, 23.48], [1.513, 9.969, 22.004], [1.506, 7.479, 19.673], [-0.236, 8.849, 21.711], [1.516, 6.092, 23.484], [5.015, 4.725, 22.008], [3.394, 8.926, 14.096], [3.232, 1.786, 16.319], [5.715, 0.883, 12.372], [5.013, 9.973, 22.01], [8.518, 4.723, 22.012], [6.889, 6.24, 19.376], [5.974, 5.973, 15.094], [1.875, 1.008, 15.206], [-0.198, 0.995, 19.403], [4.69, 10.123, 19.768], [1.512, 3.281, 23.541], [3.248, 4.09, 13.466], [3.264, 3.607, 21.724], [5.981, 9.282, 13.97], [-0.144, 10.409, 17.604], [5.274, 8.922, 18.185], [9.656, 1.515, 15.09], [8.513, 0.842, 23.478], [3.265, 8.856, 21.725], [-0.237, 0.875, 21.526], [1.565, 2.231, 19.528], [6.631, 4.759, 17.86], [6.763, 6.135, 21.53], [-0.309, 7.894, 17.973], [9.065, 8.571, 13.215], [8.514, 3.284, 23.538], [5.012, 6.094, 23.482], [4.686, 1.044, 15.158], [6.764, 2.138, 23.107], [8.446, 9.031, 18.164], [6.763, 8.856, 21.723], [1.512, 0.839, 23.476], [3.263, 2.134, 23.109], [-0.363, 6.472, 19.458], [1.506, 10.219, 19.815], [7.311, 7.345, 13.078], [4.947, 8.498, 16.184], [9.702, 3.436, 10.926], [0.916, 3.734, 18.37], [9.754, 3.282, 14.52], [8.674, 3.363, 12.952], [6.025, 3.748, 13.398], [4.696, 4.73, 14.441], [8.59, 4.135, 17.674], [8.972, 4.221, 15.758], [4.612, 10.512, 13.646], [4.277, 2.374, 18.334], [3.171, 7.947, 15.616], [4.947, 4.841, 19.834], [5.126, 7.398, 19.565], [4.89, 4.154, 17.974], [3.229, 7.987, 17.876], [-0.141, 5.216, 17.907], [2.94, 10.712, 17.618], [3.333, 6.225, 15.062], [7.341, 5.166, 11.606], [0.813, 4.108, 13.809], [4.531, 3.62, 16.014], [8.501, 8.581, 15.272], [1.59, 4.922, 19.829]]}, "run_times": ["melt and quench of 2 cells with the learned potential PET-MAD, 64 runs (168 atoms): 2,368 to 6,025 s each on 4 vCPUs (AMD EPYC, Intel Xeon).", "r²SCAN relaxation, 128 runs (168 atoms): 86 to 1,017 s each on 16 vCPUs (AMD EPYC, Intel Xeon).", "HSE06 single point, 4 runs (168 atoms): 381 to 480 s each on 16 vCPUs (AMD EPYC)."]}